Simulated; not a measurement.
{"material": "A free film of monoclinic (P2₁/c) HfO2 with (-111) faces, 5 layers of cations thick, at +1.5% biaxial strain, bare", "series": ["A free film of monoclinic (P2₁/c) HfO2 with (-111) faces, 5 layers of cations thick, bare. What changes is the strain.", "A free film of a compound in the phase monoclinic (P2₁/c) with (-111) faces, 5 layers of cations thick, at +1.5% biaxial strain, bare. What changes is the compound.", "A free film of HfO2 with faces that come from the fluorite cube's {111}, 5 layers of cations thick, at +1.5% biaxial strain, bare. What changes is the phase and its face."], "method": "Plane-wave PAW DFT in VASP 6.6.1, with static nuclei and a 600 eV cutoff, on a neutral periodic film of Hf20O40 with 14 Å of vacuum and a dipole correction. It was cut from the crystal's r²SCAN+rVV10 structure (indexed on a cell of 5.087, 5.183 and 5.249 Å at 90.0°, 99.3° and 90.0°), with a face of 6.793 × 7.371 Å at 63.7°. Energies are on a 1×2 k-mesh that is shifted off Γ. Levels are on a 2×2 one with Γ, which can miss a band's edge, and so are HSE06's energies, as differences from r²SCAN+rVV10's. One-shot HSE06 is HSE06's energy and levels on r²SCAN+rVV10's orbitals, without self-consistency. There is no vibrational energy, substrate or electrode. The learned potential PET-MAD, with an electrostatic term of ours, relaxed 260 arrangements of a face on 1 cut between the layers of cations, with the inside held, and then 10 whole films. It also relaxed 2 starts made from the forms that like films take at another thickness or strain, in a smaller cell or in a like compound. With steps from PET-MAD, r²SCAN+rVV10 relaxed 1 structure. No larger cell was searched, and no other phase unless this film or a like one fell into it. Every atom was free, with no symmetry. The other functionals' values are single points on that structure and on its crystal's. By our own marks, a film keeps its phase if at most a twentieth of its middle layers' bonds break, as few are new, and as vectors they lie within 0.42 Å of the crystal's on average. A bond that moves by over 1.2 Å counts as broken.", "known_errors": ["r²SCAN+rVV10's bare surface energies, as means over Wulff shapes, against 17 measured on oxides, nearly all by calorimetry on powders: 28% off on average (our mark is 25%), and 7 are too large in size; the changes between them are 79% off (mark 50%), and 37 of 49 go the right way. This missed our marks. The measurements disagree too: monoclinic ZrO2 has 3.45 J/m² by its heat of solution (Radha et al., 2009), and 1.93 by that of adsorbing water (Drazin and Castro, 2015).", "r²SCAN+rVV10's shifts of the outer atoms, against 18 from diffraction on TiO2, Al2O3, MgO and ZnO: 64% off on average (our mark is 40%), and 12 are too large in size; 16 of 18 have the right sign. This missed our marks.", "The crystals' ionisation energies in HSE06, one-shot or self-consistent, against 9 from photoemission on oxides and GaN: 7% off on average (our mark is 10%), and 3 are too large in size; the changes between them are 71% off (mark 50%), and 24 of 27 go the right way. This missed our marks.", "A search with twice the effort, from another seed, found a lower form, by over 0.02 J/m², in 0 of 40 bare films that keep their phase. The largest gain was 0.00 J/m², or 0% of their mean surface energy.", "The records give the forms so found, but a film with no such start may have missed as much.", "In PBEsol, Quantum ESPRESSO's energies for each area differ from VASP's by 1.1% on average, in 82 of our bare films.", "On average over the 348 of our bare HfO2 films that had both, one-shot HSE06 differs from self-consistent HSE06 by 0.3% in the energy for each area, +0.05 eV (+0.6%) in the ionisation energy and +0.13 eV (+2.5%) in the gap.", "Another code, our DFT code, with its own PAW files, puts the polar, antipolar and tetragonal crystals' r²SCAN+rVV10 energies over the monoclinic's within 2.1 meV per cation of VASP's, and within 3.5%."], "thickness_at_the_crystal's_density_nm": 1.55, "r²SCAN+rVV10_phase": "Of the 50 bonds that its middle has as cut, it has broken 0, and it has made 0 new. As vectors they lie 0.02 Å from the crystal's. The coordination there is 6.7. So it keeps its phase.", "energies": {"about": "The film's energy over that of its crystal under the same strain, for the area of its two faces, so it's their mean.", "surface_energy_J_per_m2": {"r²SCAN+rVV10": 1.555, "r²SCAN": 1.323, "PBEsol": 1.236, "LDA": 1.449, "one-shot HSE06": 1.198, "spread_as_percent_of_the_main_value": 23}, "the_compound's_usual_phase": "monoclinic (P2₁/c)", "the_film's_energy_over_that_phase's_crystal_meV_per_cation": {"r²SCAN+rVV10": 455.9, "r²SCAN": 383.6, "PBEsol": 365.4, "LDA": 446.2, "one-shot HSE06": 350.6}, "its_own_crystal's_part_of_that_meV_per_cation": {"r²SCAN+rVV10": 20.3, "r²SCAN": 13.1, "PBEsol": 19.1, "LDA": 40.5, "one-shot HSE06": 15.1}}, "r²SCAN+rVV10_stress": {"about": "The film's stress beyond its crystal's, as the mean of its two faces. It's positive where a face would shrink, and x is along the cell's first axis.", "surface_stress_N_per_m": {"xx": 4.17, "yy": 2.42, "xy": 0.03}, "the_crystal's_own_GPa": {"xx": 5.65, "yy": 6.77, "xy": 0.75}}, "levels_eV": {"the_top's_vacuum_over_the_bottom's": {"r²SCAN+rVV10": 0.0, "r²SCAN": 0.0, "PBEsol": 0.0, "LDA": 0.0}, "about_the_edges": "Against the vacuum beside each face. The film's own edges are its last filled and first empty levels, wherever in the film they lie. The crystal's edges are those of the bulk, placed by the mean potential at the middle layers' cations, so they leave out surface states and confinement.", "the_film's_own_edges": {"r²SCAN+rVV10": {"top": {"ionisation_energy": 6.78, "electron_affinity": 2.52}, "bottom": {"ionisation_energy": 6.78, "electron_affinity": 2.52}, "gap": 4.26}, "one-shot HSE06": {"top": {"ionisation_energy": 7.53, "electron_affinity": 2.05}, "bottom": {"ionisation_energy": 7.53, "electron_affinity": 2.05}, "gap": 5.48}}, "the_crystal's_edges": {"r²SCAN+rVV10": {"top": {"ionisation_energy": 7.17, "electron_affinity": 2.6}, "bottom": {"ionisation_energy": 7.17, "electron_affinity": 2.6}, "gap": 4.56}, "one-shot HSE06": {"top": {"ionisation_energy": 7.9, "electron_affinity": 2.14}, "bottom": {"ionisation_energy": 7.9, "electron_affinity": 2.14}, "gap": 5.76}}}, "r²SCAN+rVV10_structure": {"about": "Coordinations are Hoppe's effective ones, with their weighted bond lengths. An anion's charge is Bader's, with its hydrogens'. A face's anions are those down to 1.2 Å under its outer layer of cations.", "space_group_within_0.05_A": "P-1", "its_cut_leaves_two_like_faces": true, "the_crystal": {"coordination": 6.7, "bond_A": 2.134, "bader_charge_e": 2.66, "anions": ["4 O on 3 cations at 2.08 Å, -1.30 e", "4 O on 4 cations at 2.20 Å, -1.36 e"]}, "layers_of_cations_from_the_top": {"coordination": [5.8, 6.7, 6.7, 6.7, 5.8], "bond_A": [2.118, 2.135, 2.134, 2.135, 2.118], "bader_charge_e": [2.63, 2.66, 2.66, 2.66, 2.63]}, "spacings_between_them_A": [3.118, 3.107, 3.107, 3.118], "their_changes_from_the_crystal's_percent": [0.4, 0.0, 0.0, 0.4], "each_face's_anions_and_any_foreign_ones_inside": {"top": ["1 O on 2 cations at 1.98 Å, -1.21 e", "4 O on 3 cations at 2.16 Å, -1.34 e", "2 O on 4 cations at 2.20 Å, -1.36 e"], "bottom": ["1 O on 2 cations at 1.98 Å, -1.21 e", "4 O on 3 cations at 2.16 Å, -1.34 e", "2 O on 4 cations at 2.20 Å, -1.36 e"]}, "cell_A": [[6.793, 0.0, 0.0], [3.27, 6.606, 0.0], [0.0, 0.0, 28.9]], "fractional_positions": {"O": "0.7965 0.1946 0.7576; 0.1770 0.3263 0.7414; 0.7135 0.8368 0.7377; 0.4114 0.5025 0.7250; 0.1471 0.8660 0.7183; 0.8184 0.5098 0.6911; 0.3758 0.0336 0.6847; 0.7319 0.1608 0.6722; 0.1100 0.5827 0.6505; 0.4733 0.6927 0.6373; 0.0301 0.2141 0.6301; 0.7141 0.8608 0.6133; 0.4379 0.2409 0.6010; 0.1202 0.8844 0.5849; 0.6781 0.4101 0.5785; 0.0457 0.5247 0.5659; 0.4135 0.9436 0.5422; 0.7755 0.0648 0.5287; 0.3371 0.5848 0.5224; 0.0159 0.2328 0.5058; 0.7431 0.6087 0.4942; 0.4219 0.2567 0.4776; 0.9835 0.7767 0.4713; 0.3456 0.8979 0.4578; 0.7134 0.3167 0.4341; 0.0809 0.4315 0.4215; 0.6388 0.9571 0.4151; 0.3211 0.6006 0.3990; 0.0451 0.9808 0.3867; 0.7289 0.6274 0.3699; 0.2857 0.1488 0.3628; 0.6492 0.2588 0.3495; 0.0270 0.6810 0.3278; 0.3833 0.8080 0.3153; 0.9406 0.3318 0.3089; 0.6119 0.9757 0.2817; 0.3476 0.3392 0.2750; 0.0456 0.0048 0.2623; 0.5821 0.5153 0.2586; 0.9626 0.6470 0.2424", "Hf": "0.5446 0.1808 0.7267; 0.0580 0.6234 0.7180; 0.0075 0.1805 0.7088; 0.4968 0.7314 0.7081; 0.8368 0.5491 0.6191; 0.3554 0.0070 0.6115; 0.7940 0.0988 0.6040; 0.3196 0.5487 0.5953; 0.1388 0.9235 0.5115; 0.6633 0.3708 0.5031; 0.0958 0.4708 0.4969; 0.6203 0.9180 0.4885; 0.4395 0.2928 0.4047; 0.9650 0.7427 0.3960; 0.4037 0.8345 0.3885; 0.9223 0.2924 0.3809; 0.2623 0.1102 0.2919; 0.7515 0.6611 0.2912; 0.7011 0.2182 0.2820; 0.2145 0.6609 0.2733"}}, "run_times": ["a crystal's r²SCAN+rVV10 relaxation in VASP, with steps from PET-MAD (12 atoms): 473 s on 16 vCPUs (AMD EPYC).", "a crystal's r²SCAN+rVV10 relaxation in VASP, with steps from PET-MAD (12 atoms): 699 s on 8 vCPUs (AMD EPYC).", "a search of the faces with the learned potential PET-MAD, 2 runs (60 atoms): 223 to 264 s each on 16 vCPUs (AMD EPYC).", "a film's r²SCAN+rVV10 relaxation in VASP, with steps from PET-MAD (60 atoms): 891 s on 16 vCPUs (AMD EPYC).", "relaxations with the learned potential PET-MAD (60 atoms): 65 s on 8 vCPUs (AMD EPYC).", "a film's single points in VASP, in r²SCAN+rVV10, r²SCAN, PBEsol and the LDA, with Bader's charges by critic2 (60 atoms): 1,108 s on 16 vCPUs (AMD EPYC).", "a film's one-shot HSE06 single point in VASP, after one in r²SCAN+rVV10 (60 atoms): 1,146 s on 16 vCPUs (AMD EPYC).", "a crystal's single points in VASP, in r²SCAN+rVV10, r²SCAN, PBEsol and the LDA, with Bader's charges by critic2, 2 runs (12 atoms): 194 to 213 s each on 8 vCPUs (AMD EPYC).", "a crystal's one-shot HSE06 single point in VASP, after one in r²SCAN+rVV10, 3 runs (12 atoms): 135 to 283 s each on 8 vCPUs (AMD EPYC).", "a crystal's single points in VASP, in r²SCAN+rVV10, r²SCAN, PBEsol and the LDA, with Bader's charges by critic2 (12 atoms): 176 s on 16 vCPUs (AMD EPYC)."]}